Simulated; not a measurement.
{"formula": "FeTi2(PO4)3", "space_group": "R-3c", "property": "effective masses", "method": {"name": "r²SCAN+U without spin–orbit coupling or phonons, as the bare bands' conductivity masses, averaged over each edge's carriers at 300 K", "program": "The DFT code and BoltzTraP2 26.3.1"}, "notes": ["A carrier's mass is the harmonic mean over directions.", "The distance to the next band is the least at one k-point, among the states within 0.1 eV of the edge.", "A density-of-states mass is that of one band with both spins which would hold as many carriers.", "The moments are held in their order, which a real crystal may have lost at 300 K. Another order, even of nearly the same energy, can halve or double a heavy mass.", "These masses can depend strongly on the U, and with the same U two codes differed by a quarter in one of our tests. Real carriers in such a crystal may hop as small polarons, which are left out.", "Coordinates of k are in the reciprocal axes of the conventional cell.", "The remaining notes are on the crystal's structure and ground state.", "In our tests on oxides, the gap in r²SCAN with a U missed measured ones by 0.5 eV on average, and was about as often too wide as too narrow.", "r²SCAN+U can choose the wrong magnetic order, or give one to a crystal that really has none."], "caution": "Some of these results are doubtful; see the notes after them.", "structure": {"cell": {"a": 8.633, "c": 20.573}, "sites": [["Fe", "6b", 0, 0, 0], ["Ti", "12c", 0, 0, 0.1433], ["P", "18e", 0.2938, 0, 0.25], ["O", "36f", 0.0071, 0.1965, 0.3107], ["O", "36f", 0.0184, 0.1852, 0.9241]], "relaxed_in": "r²SCAN+U (U = 2.5 eV on Fe and 1.4 eV on Ti)", "starting_structure": "a calculated one from the Materials Project"}, "values": {"electron_mass_mₑ": 24, "electron_masses_by_direction_mₑ": {"in the ab plane": 45, "along c": 12}, "electron_density_of_states_mass_mₑ": 15, "effective_density_of_conduction_states_at_300_K_per_cm3": 1.4e+21, "conduction_bottom_at": "zone-boundary point k = (0, 0, 1.5)", "distance_to_the_next_conduction_band_of_its_spin_eV": 0.0, "distance_to_the_conduction_bottom_of_the_other_spin_eV": 1.2, "hole_mass_mₑ": 12, "hole_masses_by_direction_mₑ": {"in the ab plane": 12, "along c": 15}, "hole_density_of_states_mass_mₑ": 7.7, "effective_density_of_valence_states_at_300_K_per_cm3": 5.3e+20, "valence_top_at": "near k = (0, 0, 0.57)", "distance_to_the_next_valence_band_of_its_spin_eV": 0.0, "distance_to_the_valence_top_of_the_other_spin_eV": 1.65}, "ground_state": {"method": "r²SCAN+U", "program": "dft", "energy_above_hull_meV_per_atom": 12, "magnetic_order": "ferromagnetic", "kind_of_order_is_decided_in_this_method": false}, "notes_on_the_results": {"notes": ["Two bands of one spin meet at the conduction bottom, to within 5 meV.", "HSE06 puts the valence top at Γ, so the holes' masses may differ from these.", "The gap of these bands, 0.27 eV, is well under HSE06's, 0.48, but HSE06 can overstate the gaps of such compounds, so either may be the nearer.", "The real crystal may be a metal, without these band edges.", "The remaining notes are on the crystal's structure and ground state.", "The magnetic order is undecided, since the lowest states are too close to rank with confidence."], "on_the_method": {"known_error": "We have no test on magnets or on bands as narrow as its electrons' and holes', whose masses depend strongly on the functional and the U, and whose real carriers often hop as small polarons."}}, "run_times": {"this_property": ["r²SCAN+U single point with band energies, 7 runs (36 atoms, 108 k-points, spin-polarised): from 17 s (bands at 10 k-points) to 2.1 min (bands at 320 k-points) on 16 vCPUs (AMD EPYC), summing to 7.3 min.", "BoltzTraP2, band interpolation and Boltzmann transport (36 atoms, 4 bands, 171 irreducible k-points): 4 s on 4 vCPUs (Intel Xeon).", "Together these used 1.9 vCPU-hours."]}}